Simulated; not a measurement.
{"formula": "Pd2GeSi", "space_group": "Pmc2_1", "property": "orbital make-up of the electronic states", "method": {"name": "r²SCAN, with Löwdin's projections of the states", "program": "our DFT code", "known_error": "In our tests on 61 crystals, our DFT code and VASP agreed within 0.05 eV on a centre and 1 point on a share nine times in ten, but another choice of orbitals often changes a share by 10 to 60% of itself, and typically moves a centre by 0.1 eV, or by 0.3 for an early metal's d and 0.7 for a metal's p."}, "notes": ["Our DFT code projects the states on free atoms' orbitals, made orthogonal by Löwdin's method, and our own script averages over energy, so counts and shares are approximate.", "A shell's centre is the mean energy of the middle 80% of its filled states, over all its element's atoms, and its marks are the means around their 10% and 90% points. Its count includes its share of the bonds, so a formally empty shell has one too.", "Energies are from the Fermi level, and states are counted down to −12 eV, or −17 for Ge 4s, Ge 4p and Si 3p. A shell may have gaps between its marks, so its centre is a mean and needn't be a level. Weight in a distant band can pull a mark far out, and the centre too.", "Densities of states are of both spins, and are converged to about 5%, except beside narrow peaks and in dips. Those at the Fermi level are averaged over about 0.1 eV, so beside a steep edge they take in its tail.", "The rest of the states lies in shells that aren't named, such as most elements' outer s, or in no orbital, as between the atoms. Most metals' empty p shells aren't projected on, so their neighbours' counts and shares take in part of that weight."], "caution": "The crystal's structure or ground state is in some doubt; see the notes after the results.", "structure": {"cell": {"a": 3.514, "b": 6.213, "c": 5.664}, "sites": [["Pd", "2a", 0, 0.0554, 0], ["Pd", "2b", 0.5, 0.4363, 0.004], ["Ge", "2a", 0, 0.3259, 0.3254], ["Si", "2b", 0.5, 0.1734, 0.6878]], "relaxed_in": "r²SCAN", "starting_structure": "a calculated one from the Open Quantum Materials Database"}, "values": {"filled_shells": {"Pd 4d": {"electrons_per_atom": 9.2, "centre_eV": -4.33, "lower_mark_eV": -6.4, "upper_mark_eV": -2.5}, "Ge 4s": {"electrons_per_atom": 1.5, "centre_eV": -9.16, "lower_mark_eV": -11.5, "upper_mark_eV": -2.5}, "Ge 4p": {"electrons_per_atom": 2.7, "centre_eV": -4.23, "lower_mark_eV": -7.9, "upper_mark_eV": -1.1}, "Si 3p": {"electrons_per_atom": 2.7, "centre_eV": -4.18, "lower_mark_eV": -7.8, "upper_mark_eV": -1.1}}, "states_at_the_fermi_level_per_eV_per_atom": 0.25, "mean_states_per_eV_per_atom_in_ranges_from_the_fermi_level": {"−1.5 to 0 eV": 0.28, "−0.3 to 0 eV": 0.25, "0 to 0.3 eV": 0.28, "0 to 1.5 eV": 0.34}, "shares_at_the_fermi_level_percent": {"Pd 4d": 33, "Si 3p": 25, "Ge 4p": 23, "Ge 4s": 7, "the rest": 12}, "states_at_the_fermi_level_per_eV_per_atom_of_its_element": {"Pd 4d": 0.16, "Ge 4s": 0.074, "Ge 4p": 0.23, "Si 3p": 0.25}}, "ground_state": {"method": "r²SCAN", "program": "our DFT code", "energy_above_hull_meV_per_atom": 62, "magnetic_order": "none"}, "notes_on_the_results": {"notes": ["Within 1.5 eV of the Fermi level the density of states, per eV and atom and averaged over about 0.1 eV, is highest (0.44) at the lower end of that range. Within 1.5 eV of the Fermi level it is lowest (0.23) at −0.45 eV.", "The remaining notes are on the crystal's structure and ground state.", "Another structure of this formula, one from OQMD in space group P2_1/m, lies 13 meV per atom below the crystal."]}, "run_times": {"this_property": ["Our DFT code, r²SCAN single point with density of states (8 atoms, 420 k-points, 2,508-point k-mesh for the density of states): 35 s on 16 vCPUs (AMD EPYC)."]}}